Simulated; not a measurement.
{"formula": "Li2V3Si3O10", "space_group": "C2/c", "property": "magnetic ground state among collinear orders", "method": {"name": "r²SCAN+U (U = 1 eV on V)", "program": "dft", "known_error": "On oxides and halides with a U in our tests, it told rightly whether a magnet has a net moment or is an antiferromagnet in 158 of 184, missed measured ordered moments by 0.3 μB on average, and gave an order to 10 of 11 that really have none. Its competing phases and elements may have used any of our builds. Put on one zero, their energies agreed within 0.13 meV per atom in nine of ten, but about one magnetic run in fifty ended in another state."}, "notes": ["The moments are spins alone, and a site's is that within a sphere whose radius is about 0.4 of its atom's shortest bond.", "A label such as V1 counts that element's sites, in the structure's order.", "In our tests on oxides, the gap in r²SCAN with a U missed measured ones by 0.5 eV on average, and was about as often too wide as too narrow."], "caution": "Some of these results are doubtful; see the notes after them.", "values": {"magnetic_order": "ferrimagnetic", "kind_of_order_is_decided_in_this_method": false, "net_moment_μB_per_formula_unit": 3.0, "magnetisation_T": 0.18, "site_moments_μB": {"V1": -2.24, "V2": 2.26}, "list_of_orders": [{"order": "spins opposed in all of the V1–V2 pairs at 3.32 Å, 1/3 of the V2–V2 pairs at 4.79 Å and none of the V1–V1 pairs at 5.76 Å", "energy_meV_per_magnetic_atom": -19.6}, {"order": "the ground state's order (spins opposed in all of the V1–V2 pairs at 3.32 Å, none of the V2–V2 pairs at 4.79 Å and none of the V1–V1 pairs at 5.76 Å)", "energy_meV_per_magnetic_atom": -19.5}, {"order": "spins opposed in 3/4 of the V1–V2 pairs at 3.32 Å, 1/6 of the V2–V2 pairs at 4.79 Å and none of the V1–V1 pairs at 5.76 Å", "energy_meV_per_magnetic_atom": -13.8}, {"order": "parallel spins", "energy_meV_per_magnetic_atom": 0}]}, "structure": {"cell": {"a": 15.634, "b": 4.79, "c": 10.437, "beta": 92.67}, "sites": [["Li", "8f", 0.0575, 0.1957, 0.9753], ["V", "4c", 0.25, 0.25, 0], ["V", "8f", 0.1512, 0.2381, 0.7142], ["Si", "4e", 0, 0.1993, 0.25], ["Si", "8f", 0.1556, 0.3167, 0.4005], ["O", "8f", 0.0408, 0.017, 0.1385], ["O", "8f", 0.0706, 0.4296, 0.3125], ["O", "8f", 0.1481, 0.461, 0.5395], ["O", "8f", 0.1538, 0.018, 0.8956], ["O", "8f", 0.2354, 0.4748, 0.3351]], "relaxed_in": "r²SCAN+U (U = 1 eV on V)", "starting_structure": "a calculated one from the Materials Project"}, "ground_state": {"method": "r²SCAN+U", "program": "dft", "energy_above_hull_meV_per_atom": 47}, "notes_on_the_results": {"notes": ["By their coarse meshes of k-points, the list's energies can be several meV off.", "The magnetic order is undecided, since the lowest states are too close to rank with confidence. One of them has opposed spins and no net moment, and the values are for another. Spins are opposed in all of the V1–V2 pairs at 3.29 Å and in all at 3.63 Å.", "No state is clearly lower than this one, of those found from 21 collinear starts. The list's distances and energies, per V, are from rougher runs with fewer k-points, on the structure relaxed from parallel spins. With the two compared states relaxed and with the full k-points, this state lies 21 meV per V below parallel spins. The gap depends on the order: in r²SCAN+U and on the same k-points, another state, with opposed spins and no net moment, has a gap that is 0.10 eV wider. The list leaves out further states, from −12.6 up."]}}